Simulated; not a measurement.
{"formula": "ZnGeAs2", "space_group": "I-42d", "property": "point defect", "of": {"defect": "Al on Zn's site"}, "method": {"name": "HSE06 supercell at one k-point, with the atoms held where r²SCAN left them after a search in PBEsol, and corrected for its size", "program": "VASP 6.6.1, with our DFT code for the band gap and the permittivities, and pydefect 0.10.1 for the correction", "known_error": "Twenty donors' levels were 0.13 eV from measured ones on average, but the eight deeper than 0.1 eV were 0.3 off and the worst 1.2."}, "notes": ["Charges from +1 to −1 were calculated, in a supercell of 48 atoms whose images lie 10.6 Å apart. There, at one k-point, VASP relaxed eight defect structures with PBEsol, and then, with r²SCAN, the best at each charge that the defect held. A relaxation stops, often at its first step in the second functional, once it is predicted to gain under 4 meV more in the first or 8 meV in the second, and that gain is counted. One that runs out of steps may have up to 50 meV left. The size correction (after Kumagai and Oba) uses a static permittivity of 15.0 to 15.5 by axis.", "A DX centre isn't ruled out, since the search has missed that deep state of charge −1 in other such donors. Only the nearest neighbours are listed, so longer bonds may be left out.", "A shallow level's depth isn't the hybrid's own, since the model takes its mass and permittivity from the study in r²SCAN."], "caution": "The crystal's structure or ground state is in some doubt; see the notes after the results.", "values": {"host_band_gap_eV": 1.03, "stable_charges": [1, 0], "further_charges_may_be_stable": true, "transition_levels": [{"charges": "+1/0", "above_valence_band_eV": 1.03, "below_conduction_band_eV": 0.0, "kind": "shallow donor"}]}, "structure": {"cell": {"a": 5.672, "c": 11.203}, "sites": [["Zn", "4a", 0, 0, 0], ["Ge", "4b", 0, 0, 0.5], ["As", "8d", 0.2509, 0.25, 0.125]], "relaxed_in": "r²SCAN", "starting_structure": "a measured one from the Crystallography Open Database"}, "ground_state": {"method": "r²SCAN", "program": "our DFT code", "energy_above_hull_meV_per_atom": 0, "magnetic_order": "none"}, "notes_on_the_results": {"notes": ["VASP then ran HSE06 on two of the defect's structures and on the perfect cell, with the atoms held. Those are the states that were stable in r²SCAN or might become so, and the hybrid hasn't tested any other charge. The valence-band top is the perfect cell's highest level, moved by r²SCAN's step from its k-point to the true top, and the gap of 1.0 eV is HSE06's by our DFT code.", "As the Fermi level rises through the gap, the defect's charge goes from +1 to 0. (+1/0) is shallow: no deeper state of its electron was found, and a hydrogen-like model with a calculated band mass of 0.07 free-electron masses binds it by under 0.01 eV. No negative state was found to be stable in the gap.", "Counting from the valence-band top, the study from r²SCAN's energies, in the same gap, has (+1/0) shallow, under 0.01 eV from its own band's edge by a hydrogen-like model.", "At a charge of +1, it has 4 As at 2.47 Å, where Zn had 4 As at 2.45 Å.", "The remaining notes are on the crystal's structure and ground state.", "Only estimates put some other structures of this formula higher, so one may still be lower. They rest partly on a stored DFT result in our DFT code's r²SCAN+rVV10, shifted by a fit to the scale of our DFT code's r²SCAN, and partly on a structure that a learned potential relaxed, and DFT didn't.", "At its size, the gap in r²SCAN is typically 20 to 40% too narrow, by our tests, and can be under half the real one."]}, "run_times": {"this_property": ["Our DFT code, r²SCAN single point (8 atoms, 75 k-points): 9 s on 4 vCPUs (AMD EPYC).", "Our DFT code, HSE06 single point with band energies (8 atoms, 75 k-points, bands at 2 k-points): 41 s on 16 vCPUs (AMD EPYC).", "Our DFT code, r²SCAN single point with band energies (8 atoms, 5×5×5 k-mesh, bands at 4 k-points): 22 s on 4 vCPUs (AMD EPYC).", "Our DFT code, r²SCAN DFPT Γ-point phonons, permittivity and Born charges with their ground state (8 atoms, 200 k-points, 4,320-point k-mesh for the field's response in a reduced basis): 29 min on 32 vCPUs (Intel Xeon).", "pydefect, finite-size charge corrections, 11 runs: 2 to 3 s each on 4 vCPUs (AMD EPYC), summing to 26 s.", "Its runs, timed or not, include those on the perfect crystal, and the semilocal search for the defect's structures."]}}